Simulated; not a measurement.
{"formula": "Na2Bi5AuO11", "space_group": "P4/mbm", "property": "band gap under pressure", "method": {"name": "r²SCAN, from cells of slightly less and more volume with the shape and atoms relaxed, at 0 K", "program": "dft", "known_error": "In our tests of r²SCAN on nine mostly stiff crystals without moments, the gap's dE/d ln V was on average 1.0 eV from the measured one and its dE/dP 7 meV per GPa, though a soft crystal's error per GPa can be many times that."}, "notes": ["The slopes leave out spin–orbit coupling, which can change them.", "The remaining notes are on the crystal's structure and ground state.", "In our tests on compounds of Rh, Ir, Pd, Pt or Au with oxygen or a halogen, the gap in r²SCAN was typically 30 to 50% narrower than HSE06's, which may itself be too wide.", "With spin–orbit coupling a gap in r²SCAN is usually too narrow, so it needn't be nearer the real one than the gap without."], "caution": "Some of these results are doubtful; see the notes after them.", "structure": {"cell": {"a": 12.279, "c": 3.875}, "sites": [["Na", "4g", 0.206, 0.706, 0], ["Bi", "2d", 0, 0.5, 0], ["Bi", "8j", 0.0475, 0.2305, 0.5], ["Au", "2a", 0, 0, 0], ["O", "2c", 0, 0.5, 0.5], ["O", "4h", 0.2907, 0.7907, 0.5], ["O", "8i", 0.0025, 0.6706, 0], ["O", "8i", 0.1093, 0.1222, 0]], "relaxed_in": "r²SCAN", "starting_structure": "a measured one from the Crystallography Open Database"}, "values": {"gap_slope_with_pressure_meV_per_GPa": 10.2, "gap_slope_with_log_volume_eV": -0.83, "least_direct_gap_slope_with_log_volume_eV": -2.91, "hydrostatic_bulk_modulus_GPa": 81.6}, "ground_state": {"method": "r²SCAN", "program": "dft", "energy_above_hull_meV_per_atom": 67, "band_gap_eV": 1.32, "band_gap_with_spin_orbit_eV": 1.14, "magnetic_order": "none"}, "notes_on_the_results": {"notes": ["With 2% less and more volume (steps of 0.02 in ln V), and the shape and atoms relaxed, the pressure changes by +1.72 and −1.55 GPa, which is a bulk modulus of 81.6 GPa. Each 1% of volume changes a by 0.42% and c by 0.17%.", "The r²SCAN gap changes by +15 meV when squeezed and by −18 meV when stretched, so dE/d ln V is −0.83 eV and dE/dP is 10.2 meV per GPa.", "The least direct gap changes by +58 meV when squeezed and by −58 meV when stretched, so its dE/d ln V is −2.91 eV and its dE/dP is 35.6 meV per GPa.", "A small strain leads to a lower energy, so the structure may be unstable, and these results are for it with its symmetry kept.", "A slope of under 1 eV in the volume is within the method's error, so even its sign is unsure.", "The remaining notes are on the crystal's structure and ground state.", "The ground state's band edges weren't searched for again with spin–orbit coupling, so its gap with that may be too wide."]}, "run_times": {"this_property": ["r²SCAN relaxation in a fixed cell, 5 runs (38 atoms, 90 k-points): from 24 s (1 step) to 46 s (5 steps) on 16 vCPUs (AMD EPYC), summing to 3.0 min.", "r²SCAN single point with band energies, 3 runs (38 atoms, 16 k-points, bands at 13 k-points): 11 to 14 s each on 16 vCPUs (AMD EPYC), summing to 37 s.", "Together these used 58 vCPU-minutes."]}}